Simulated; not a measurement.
{"formula": "VTe2", "space_group": "C2/m", "property": "magnetic moments under pressure", "method": {"name": "r²SCAN+rVV10, from cells of slightly less and more volume with the shape and atoms relaxed, at 0 K", "program": "dft", "known_error": "In our tests of r²SCAN on three strongly magnetic metals, the net moment's fall with pressure was within 12% of the measured one in two of them, but three times too small in YFe₂, and in 29 crystals whose d ln m/d ln V was 1 or more, another meta-GGA found no magnetic order in half, and typically differed by a factor of two in the rest."}, "notes": ["Its molecules, chains or layers are only weakly bound to one another, so the modulus, and any slope per GPa, is rough.", "The values leave out spin–orbit coupling.", "The remaining notes are on the crystal's structure and ground state.", "r²SCAN+rVV10 can give a metal moments that are too large, or that the real one lacks, and can choose the wrong order.", "r²SCAN's large moments on V made several metals' volumes over 5% too large in our tests."], "caution": "The crystal's structure or ground state is in some doubt; see the notes after the results.", "structure": {"cell": {"a": 6.256, "b": 3.823, "c": 6.493, "beta": 90.73}, "sites": [["V", "2a", 0, 0, 0], ["Te", "4i", 0.3335, 0, 0.7443]], "relaxed_in": "r²SCAN+rVV10", "starting_structure": "a calculated one from the Materials Project"}, "values": {"log_moment_slope_with_log_volume": 0.42, "hydrostatic_bulk_modulus_GPa": 31.2}, "ground_state": {"method": "r²SCAN+rVV10", "program": "dft", "energy_above_hull_meV_per_atom": 99, "magnetic_order": "ferromagnetic", "kind_of_order_is_decided_in_this_method": false}, "notes_on_the_results": {"notes": ["With 2% less and more volume (steps of 0.02 in ln V), and the shape and atoms relaxed, in the same magnetic order, the pressure changes by +0.72 and −0.53 GPa, which is a bulk modulus of 31.2 GPa. Each 1% of volume changes a by 0.09%, b by 0.11% and c by 0.80%, and the angles too.", "The integral of the spin density's size, which is 0.74 μB per atom, changes by −0.82% when squeezed and by +0.88% when stretched, so d ln m/d ln V is 0.42. The net moment changes by +0.001 and −0.012 μB per formula unit.", "The remaining notes are on the crystal's structure and ground state.", "The crystal's relaxation began in space group P-3m1 with 3 atoms in the primitive cell, and didn't keep that symmetry.", "The crystal lies 99 meV per atom above another structure of this formula, one built by analogy with a form of MnTe₂, in space group Pa-3.", "The magnetic order is undecided, since the lowest states are too close to rank with confidence."]}, "run_times": {"this_property": ["r²SCAN+rVV10 relaxation in a fixed cell, 9 runs (3 atoms, 2,890 k-points, spin-polarised): from 35 s (1 step) to 2.6 min (3 steps) on 16 vCPUs (AMD EPYC), summing to 11 min."]}}